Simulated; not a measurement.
{"material": "amorphous Ga₇₇Al₂₃ oxide", "family": "amorphous oxide semiconductors", "design": {"base": "Ga", "second": "Al", "second_percent": 23, "third": null, "third_percent": 0, "fourth": null, "fourth_percent": 0}, "nominal_atomic_percent": {"Al": 9.2, "Ga": 30.8, "O": 60.0}, "method": "One cell of this glass, which learned potentials quenched from the melt and DFT then relaxed. One cell's values scatter about the glass's. Springs kept the hot anions from pairing. So fast a quench leaves more disorder than a real glass has, and the composition may really crystallise or unmix. VASP then calculated the cells in r²SCAN+rVV10 at one k-point, without spin. A cell counts as relaxed if no force is over 0.15 eV/Å. A learned potential proposes how the ions follow a strain or a field, and directions in which it slides are pinned. That can leave one cell's modulus a fifth too high. The moduli are Voigt's averages, an upper bound. Neighbours are counted within 1.32 times the cation's usual distance to its three nearest anions, and their means are over the cations. The mean bond length averages each kind of bond's median. The formation energy is from the elements' crystals and molecules, whose runs had their own cutoff and k-meshes, with no correction. The electrons' responses are plain r²SCAN's. The spectrum is of independent electrons on a finer mesh, with the empty bands raised by HSE06's shift. Tauc's line is fitted where α is 30,000 to 200,000 per cm, and no gap is given where it ends well below the cells' lowest transitions. The index is at 633 nm, from ε∞ in a finite field, with that spectrum's dispersion.", "check_against_measurements": {"summary": "Against measurements on dense films and bulk glasses of oxides and oxynitrides, this method's mean error, and its root-mean-square error in a change, were: density 1% low and 5% (45 cases); Young's modulus 18% low and 21% (29 cases); index 1% high and 3% (34 cases); dielectric constant κ 3% low and 37% (76 cases); Tauc gap 13% low and 23% (31 cases, and 1 with no value). Over amorphous materials of all sorts, they were 1% high and 2% for 50 bond lengths, and 1% high and 13% for 53 coordination numbers. No formation energy or thermal conductivity was compared.", "properties": {"density": {"bar": "met", "least_change_taken_as_resolved": "12%"}, "Young's modulus": {"bar": "missed, with an error in a change of 21% (23% among films), against a bar of 11% and 64% for predicting no change", "least_change_taken_as_resolved": "26%"}, "refractive index": {"bar": "missed, with an error in a change of 4.1% among films, against a bar of 3.5% and 19% for predicting no change", "least_change_taken_as_resolved": "7%"}, "dielectric constant κ": {"bar": "missed, with an error in a change of 37% (45% among films), against a bar of 15% and 90% for predicting no change", "least_change_taken_as_resolved": "57%"}, "mean bond length": {"bar": "missed, with an error in a change of 2.7% among films, against a bar of 2% and 22% for predicting no change", "least_change_taken_as_resolved": "4%"}, "mean coordination number": {"bar": "missed, with an error in a change of 13% (15% among films), against a bar of 10% and 69% for predicting no change", "least_change_taken_as_resolved": "17%"}}}, "atoms_in_the_cell": {"Al": 10, "Ga": 30, "O": 60}, "density_g_per_cm3": 4.719, "youngs_modulus_gpa": 124.112, "mean_coordination": 4.45, "mean_bond_length_angstrom": 1.863, "formation_energy_ev_per_atom": -2.303, "static_dielectric_constant": 11.244, "refractive_index": 1.827, "bulk_modulus_gpa": 110.34, "shear_modulus_gpa": 47.28, "electronic_dielectric_constant": 3.254, "hse06_gap_between_levels_at_gamma_ev": 3.527, "failures": [], "structure_from_the_learned_potential": {"cubic_cell_side_angstrom": 10.56, "positions_angstrom": {"Al": [[3.218, 3.147, 1.903], [7.306, 5.367, 5.327], [8.78, 7.977, 2.251], [5.799, 3.742, 0.527], [7.773, 9.617, 10.364], [0.246, 2.987, 2.391], [2.237, 0.441, 2.425], [0.929, 9.627, 8.505], [8.253, 2.163, 4.112], [6.02, 1.053, 8.951]], "Ga": [[3.057, 2.028, 6.047], [3.814, 6.517, 1.245], [2.865, 1.484, 9.623], [1.138, 8.609, 2.59], [4.926, 6.787, 6.173], [9.67, 4.867, 8.516], [2.703, 9.381, 6.369], [5.352, 3.182, 3.849], [6.647, 5.229, 8.565], [1.256, 3.307, 7.543], [10.058, 7.256, 6.212], [6.093, 6.198, 2.814], [8.308, 9.962, 7.439], [2.239, 5.862, 5.815], [4.204, 8.794, 3.805], [9.862, 7.562, 9.551], [1.6, 5.637, 2.879], [4.53, 9.833, 0.312], [5.645, 0.593, 5.639], [7.531, 8.66, 4.948], [10.517, 0.614, 0.355], [8.117, 2.163, 0.745], [3.697, 5.043, 8.629], [2.886, 7.685, 9.175], [1.351, 4.506, 0.005], [6.717, 10.534, 2.592], [7.87, 2.61, 7.129], [9.952, 4.399, 5.085], [8.115, 5.693, 0.529], [10.444, 0.886, 5.97]], "O": [[2.135, 7.181, 2.049], [3.828, 0.386, 6.038], [1.202, 0.541, 9.565], [1.075, 8.127, 9.606], [6.292, 5.548, 6.801], [9.618, 3.319, 3.607], [1.2, 2.221, 5.932], [3.86, 5.822, 5.079], [0.96, 10.131, 6.706], [6.471, 1.891, 4.593], [10.302, 4.14, 6.86], [8.035, 3.941, 8.437], [6.532, 7.096, 4.847], [3.776, 2.89, 4.648], [0.634, 4.566, 1.708], [1.328, 7.455, 6.069], [2.398, 4.792, 7.34], [2.699, 5.766, 10.1], [8.731, 0.48, 0.086], [4.786, 7.513, 2.648], [5.347, 10.245, 3.778], [7.833, 6.505, 2.18], [6.464, 2.105, 10.303], [2.857, 2.349, 7.959], [4.092, 8.421, 5.607], [1.08, 5.094, 4.532], [9.066, 1.167, 7.303], [9.836, 5.781, 10.311], [10.069, 2.283, 1.003], [7.841, 9.144, 3.183], [0.463, 3.708, 9.2], [2.701, 3.019, 0.178], [9.32, 0.867, 4.596], [4.42, 0.469, 9.411], [2.477, 9.612, 3.554], [10.261, 7.71, 3.083], [1.85, 2.166, 2.655], [9.643, 9.324, 8.665], [8.845, 8.37, 0.5], [7.577, 3.974, 0.882], [7.307, 6.489, 9.646], [8.072, 3.565, 5.539], [0.757, 10.252, 1.759], [9.005, 8.737, 6.055], [7.678, 1.541, 2.459], [2.718, 9.235, 8.182], [6.363, 4.724, 3.917], [6.219, 1.746, 7.335], [3.157, 4.861, 2.283], [9.686, 6.625, 7.914], [4.97, 2.909, 1.992], [5.422, 5.48, 1.157], [6.323, 9.833, 0.893], [3.952, 8.107, 0.079], [7.006, 10.087, 8.851], [8.996, 6.006, 5.22], [6.823, 9.86, 6.153], [4.121, 6.755, 7.988], [5.207, 4.267, 9.33], [3.46, 0.432, 1.233]]}}, "structure_relaxed_by_dft": {"cubic_cell_side_angstrom": 10.533, "positions_angstrom": {"Al": [[3.201, 3.158, 1.875], [7.295, 5.352, 5.293], [8.779, 7.961, 2.264], [5.793, 3.735, 0.522], [7.762, 9.566, 10.346], [0.245, 2.979, 2.384], [2.242, 0.451, 2.487], [0.936, 9.608, 8.484], [8.206, 2.168, 4.099], [5.99, 1.029, 8.938]], "Ga": [[3.056, 2.003, 6.024], [3.807, 6.493, 1.233], [2.856, 1.518, 9.578], [1.129, 8.597, 2.614], [4.937, 6.771, 6.161], [9.635, 4.836, 8.463], [2.621, 9.281, 6.286], [5.333, 3.171, 3.827], [6.612, 5.251, 8.558], [1.237, 3.287, 7.505], [10.07, 7.258, 6.146], [6.088, 6.203, 2.812], [8.274, 9.928, 7.423], [2.272, 5.861, 5.794], [4.196, 8.772, 3.796], [9.86, 7.543, 9.516], [1.6, 5.645, 2.894], [4.521, 9.795, 0.345], [5.603, 0.568, 5.638], [7.518, 8.644, 4.926], [10.505, 0.609, 0.358], [8.106, 2.16, 0.721], [3.65, 4.995, 8.618], [2.886, 7.663, 9.145], [1.238, 4.574, 10.532], [6.7, 10.526, 2.584], [7.815, 2.611, 7.108], [9.918, 4.378, 5.062], [8.125, 5.687, 0.536], [10.38, 0.878, 5.957]], "O": [[2.129, 7.187, 2.044], [3.784, 0.344, 6.026], [1.213, 0.552, 9.527], [1.087, 8.137, 9.62], [6.317, 5.568, 6.781], [9.584, 3.294, 3.591], [1.198, 2.188, 5.905], [3.895, 5.758, 5.062], [0.913, 10.096, 6.692], [6.443, 1.87, 4.592], [10.217, 4.047, 6.828], [7.984, 3.94, 8.426], [6.53, 7.069, 4.785], [3.749, 2.876, 4.618], [0.615, 4.571, 1.743], [1.385, 7.502, 5.971], [2.303, 4.836, 7.346], [2.662, 5.767, 10.076], [8.714, 0.457, 0.104], [4.77, 7.509, 2.621], [5.341, 10.213, 3.778], [7.844, 6.489, 2.188], [6.443, 2.092, 10.273], [2.897, 2.406, 7.922], [4.102, 8.374, 5.59], [1.081, 5.091, 4.55], [9.017, 1.171, 7.3], [9.873, 5.744, 10.284], [10.055, 2.295, 0.982], [7.844, 9.143, 3.167], [0.44, 3.659, 9.169], [2.672, 3.031, 0.167], [9.245, 0.851, 4.589], [4.387, 0.462, 9.412], [2.444, 9.595, 3.632], [10.237, 7.681, 3.141], [1.845, 2.178, 2.649], [9.616, 9.295, 8.648], [8.856, 8.337, 0.518], [7.574, 3.972, 0.856], [7.364, 6.517, 9.601], [8.019, 3.564, 5.511], [0.766, 10.247, 1.788], [8.998, 8.728, 6.03], [7.645, 1.571, 2.447], [2.701, 9.189, 8.118], [6.369, 4.699, 3.882], [6.167, 1.723, 7.32], [3.155, 4.868, 2.27], [9.783, 6.595, 7.865], [4.95, 2.909, 1.963], [5.439, 5.479, 1.136], [6.32, 9.786, 0.899], [3.967, 8.069, 0.066], [6.974, 10.04, 8.843], [8.982, 5.997, 5.202], [6.781, 9.798, 6.159], [4.13, 6.704, 7.973], [5.189, 4.259, 9.319], [3.492, 0.392, 1.333]]}}, "run_times": ["melt and quench on the learned potential PET-MAD-S 1.6 (with VASP's single points, to correct its pressure), 6 runs (100 atoms): 2,594 to 3,141 s each on 16 vCPUs (AMD EPYC).", "r²SCAN+rVV10 relaxation in VASP, 6 runs (100 atoms): 438 to 1,403 s each on 16 vCPUs (AMD EPYC, Intel Xeon).", "r²SCAN response to a field in VASP, 4 runs (100 atoms): 1,114 to 2,922 s each on 16 vCPUs (AMD EPYC, Intel Xeon).", "r²SCAN+rVV10 force constants in VASP, 4 runs (100 atoms): 826 to 1,383 s each on 16 vCPUs (AMD EPYC, Intel Xeon).", "r²SCAN+rVV10 elastic constants in VASP, 6 runs (100 atoms): 1,164 to 2,148 s each on 16 vCPUs (AMD EPYC, Intel Xeon).", "HSE06 levels in VASP, 4 runs (100 atoms): 226 to 385 s each on 16 vCPUs (AMD EPYC, Intel Xeon).", "r²SCAN optical spectrum in VASP, 4 runs (100 atoms): 894 to 3,023 s each on 16 vCPUs (AMD EPYC, Intel Xeon)."]}